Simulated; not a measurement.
{"formula": "Ba2La2O5", "space_group": "Pnma", "property": "Seebeck coefficient against doping and temperature", "of": {"carriers": "electrons"}, "method": {"name": "Boltzmann equation at a constant relaxation time, on HSE06's bands with spin–orbit coupling, as our own script fitted them to its levels and r²SCAN's", "program": "The DFT code and BoltzTraP2 26.3.1", "known_error": "In our only tests with gaps over 1 eV in r²SCAN, on three oxides and TiCoSb, whose gaps reach 2.2 eV, it fell short of all 14 measured coefficients, typically by a third. Our checks add no k-points between the lines that a note describes, so a value can occasionally be off by several times what they show, above all where many bands cross near an edge, as in a supercell."}, "notes": ["Each mass is that of one parabolic band with as many electrons and the same conductivity or Seebeck coefficient.", "The values without an axis are for grains of all orientations side by side.", "While one sign of carrier conducts, the coefficient depends on how the relaxation time changes with energy, and not on its length. The second set of values has scattering in proportion to the density of states, which in doped crystals missed measurements by more, nearly always falling short, and sometimes had the wrong sign.", "The highest power factor is sought among the dopings of 10¹⁷ to 10²¹ per cm³ that give the coefficient the carriers' own sign, and leave the Fermi level within 0.5 eV of the gap.", "Doping only moves the Fermi level in the static crystal's bands, which is crude at 10²¹ per cm³. Phonon drag and polarons are left out, and whether the crystal can be so doped or so heated isn't calculated.", "The remaining notes are on the crystal's structure and ground state.", "The gap in r²SCAN is typically 20 to 30% too narrow, by our tests."], "caution": "The crystal's structure or ground state is in some doubt; see the notes after the results.", "structure": {"cell": {"a": 6.579, "b": 17.229, "c": 6.58}, "sites": [["Ba", "8d", 0.0437, 0.1115, 0.4847], ["La", "4a", 0, 0, 0], ["La", "4c", 0.0596, 0.25, 0.9545], ["O", "4c", 0.4094, 0.25, 0.8643], ["O", "8d", 0.0501, 0.6396, 0.8991], ["O", "8d", 0.2044, 0.5255, 0.2956]], "relaxed_in": "r²SCAN", "starting_structure": "a calculated one from the Alexandria database"}, "values": {"net_doping_per_cm3": [1e+18, 1e+19, 1e+20, 1e+21], "seebeck_coefficient_microvolt_per_K": {"300 K": [-407, -216, -71, null], "600 K": [-498, -303, -127, null], "900 K": [-552, -355, -170, -41]}, "seebeck_coefficient_with_scattering_by_density_of_states_microvolt_per_K": {"300 K": [-361, -173, -42, null], "600 K": [-447, -252, -82, null], "900 K": [-495, -299, -115, 3]}, "seebeck_coefficient_by_axis_microvolt_per_K": {"a": {"300 K": [-408, -217, -72, null], "600 K": [-501, -305, -132, null], "900 K": [-558, -361, -177, -55]}, "b": {"300 K": [-406, -215, -69, null], "600 K": [-493, -297, -118, null], "900 K": [-538, -340, null, null]}, "c": {"300 K": [-409, -218, -72, null], "600 K": [-501, -305, -131, null], "900 K": [-557, -360, -176, -50]}}, "conductivity_over_relaxation_time_1e18_per_ohm_m_s": {"300 K": [0.053, 0.53, 4.9, null], "600 K": [0.05, 0.5, 4.6, null], "900 K": [0.046, 0.46, 4.3, 25]}, "conductivity_over_relaxation_time_by_axis_1e18_per_ohm_m_s": {"a": {"300 K": [0.056, 0.55, 5.2, null], "600 K": [0.053, 0.52, 5.0, null], "900 K": [0.05, 0.49, 4.7, 33]}, "b": {"300 K": [0.05, 0.49, 4.5, null], "600 K": [0.046, 0.45, 4.1, null], "900 K": [0.041, 0.4, null, null]}, "c": {"300 K": [0.054, 0.53, 5.0, null], "600 K": [0.051, 0.51, 4.8, null], "900 K": [0.048, 0.48, 4.6, 31]}}, "fermi_level_above_the_conduction_band_bottom_eV": {"300 K": [-0.06, 0.01, 0.14, null], "600 K": [-0.17, -0.05, 0.12, null], "900 K": [-0.31, -0.13, 0.09, 0.5]}, "conductivity_mass_in_electron_masses": {"300 K": [0.53, 0.54, 0.58, null], "600 K": [0.56, 0.57, 0.61, null], "900 K": [0.61, 0.61, 0.66, 1.1]}, "seebeck_mass_in_electron_masses": {"300 K": [0.51, 0.51, 0.53, null], "600 K": [0.52, 0.52, 0.52, null], "900 K": [0.52, 0.52, 0.53, 0.46]}, "highest_power_factor_over_relaxation_time_1e10_W_per_m_K2_s": {"300 K": 2.9, "600 K": 7.6, "900 K": 12}, "doping_at_that_power_factor_per_cm3": {"300 K": 3e+19, "600 K": 8e+19, "900 K": 1e+20}, "seebeck_coefficient_at_that_power_factor_microvolt_per_K": {"300 K": -134, "600 K": -142, "900 K": -153}, "gap_of_these_bands_eV": 3.81}, "ground_state": {"method": "r²SCAN", "program": "dft", "energy_above_hull_meV_per_atom": 70, "magnetic_order": "none"}, "notes_on_the_results": {"notes": ["The bands are r²SCAN's, corrected by a fit to HSE06's own levels at 34 k-points. Near the edges the fit misses a point that is left out of it by about 2 meV, on average.", "The bands have a gap of 3.81 eV, against a gap of 2.84 eV in r²SCAN with spin–orbit coupling. HSE06 places f bands only roughly, so these results would be unreliable if the narrow f bands of La lay near a band edge, which this calculation doesn't tell.", "The sums count the calculated bands' states within 1.2 eV of the band edges, with BoltzTraP2's limit on the Fermi function's argument (fd._FD_XMAX) set to 60. For the second set, our script finds the mean squared velocity at each energy in bins of 0.005 meV, on up to eight randomly shifted k-meshes.", "BoltzTraP2 interpolated the bands from 387 k-points that symmetry leaves distinct, and misses further points near the edges by about 1 meV. The crystal's lattice planes lie up to 17.2 Å apart, so each k-point near a band edge was put on a line of 16 across the zone, at right angles to those planes. As a check, the sums were repeated with lines of half as many, and with a Fourier series that is smoother from one line to the next, each time with other random shifts. That changes the given tables of Seebeck coefficients and conductivities by 5% or less, with a coefficient's size taken as at least 86 μV/K and at most 500. Any that it changes by over 5%, or doesn't give, is null, as is an axis's coefficient wherever its conductivity is. So is any mass or power factor that rests on one, or itself changes by over 10%, or whose best doping isn't settled.", "A Seebeck coefficient is also null where the Fermi level would lie over 0.5 eV beyond the gap, which wasn't calculated.", "The remaining notes are on the crystal's structure and ground state.", "Another structure of this formula, one built by analogy in space group Pbam, lies 12 meV per atom below the crystal."]}, "run_times": {"this_property": ["r²SCAN+SOC single point with band energies, 7 runs (36 atoms, 18 k-points): from 41 s (bands at 4 k-points) to 3.2 min (bands at 50 k-points) on 16 vCPUs (Intel Xeon), summing to 14 min.", "Gaussian-process model of a hybrid's correction to the bands, 3 runs: 1 to 2 s each on 4 vCPUs (AMD EPYC), summing to 5 s.", "HSE06+SOC single point with band energies, 5 runs (36 atoms, 9 k-points, bands at 6 k-points, light settings): 12 to 20 min each on 8 vCPUs (Intel Xeon), summing to 84 min.", "r²SCAN+SOC single point with band energies, 6 runs (36 atoms, 18 k-points): from 3.4 min to 8.6 min (both of those: bands at 46 k-points) on 16 vCPUs (Intel Xeon), summing to 32 min.", "BoltzTraP2, band interpolation and Boltzmann transport, 3 runs (36 atoms, 28 bands): from 40 s (210 irreducible k-points) to 60 s (387 irreducible k-points) on 4 vCPUs (AMD EPYC), summing to 2.6 min.", "Together these used 24 vCPU-hours."]}}